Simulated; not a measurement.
{"formula": "NbPd2Cu", "space_group": "I4/mmm", "property": "Bader charges", "method": {"name": "r²SCAN, with Bader's analysis of the density", "program": "our DFT code", "known_error": "In our tests on over 100 crystals, our DFT code's and VASP's mean charges of an element differed by 0.01 e in the median, and by about 0.3 e at most, in perchlorates, where our DFT code's match a calculation with all the electrons."}, "notes": ["A Bader charge is not an oxidation state: in a salt it's usually smaller, and in an alloy it also counts how the atoms share the space.", "Our own script averages the atoms' charges, and gives any maximum of the density on a bond between two like atoms of a non-metal or metalloid to those atoms.", "Electrons between the atoms, as in an electride, count as an atom's unless the density has a maximum there."], "caution": "The crystal's structure or ground state is in some doubt; see the notes after the results.", "structure": {"cell": {"a": 3.873, "c": 7.786}, "sites": [["Nb", "2a", 0, 0, 0], ["Pd", "4d", 0, 0.5, 0.25], ["Cu", "2b", 0, 0, 0.5]], "relaxed_in": "r²SCAN", "starting_structure": "a calculated one from the Alexandria database"}, "values": {"mean_charges_e": {"Nb": 1.39, "Pd": -0.62, "Cu": -0.14}, "mean_basin_volumes_Å3": {"Nb": 13.2, "Pd": 16.5, "Cu": 12.3}}, "ground_state": {"method": "r²SCAN", "program": "our DFT code", "energy_above_hull_meV_per_atom": 40, "magnetic_order": "ferromagnetic", "kind_of_order_is_decided_in_this_method": false}, "notes_on_the_results": {"notes": ["The remaining notes are on the crystal's structure and ground state.", "DFT often gives a metal weak moments that the real one lacks, so this one's may not be real."]}, "run_times": {"this_property": ["Our DFT code, r²SCAN single point with Bader charges (4 atoms, 3,456 k-points, spin-polarised): 93 s on 4 vCPUs (Intel Xeon)."]}}